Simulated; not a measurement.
{"formula": "HfTa(AsO4)3", "space_group": "R3c", "property": "electric field gradients and quadrupole couplings", "method": {"name": "r²SCAN", "program": "dft", "known_error": "In our tests on 74 crystals, 83 quadrupole couplings of various elements lay typically 10% from the measured ones, and within 25% four times in five, though small ones can be far off."}, "notes": ["The gradients are for atoms at rest. Vzz is the tensor's principal value of largest size. A coupling is the size of eQVzz/h, for the isotope's tabulated quadrupole moment Q (Stone, IAEA, INDC(NDS)-0833, 2021). A site's number counts its element's sites in the structure's order.", "Spin–orbit coupling is left out, which can move the gradients at and beside Hf and Ta. In our tests it moved some heavy elements' by next to nothing, and Bi's in Bi₂Se₃ by over half.", "The remaining notes are on the crystal's structure and ground state.", "In a wide-gap oxide of Ti, V, Nb, Ta, Mo or W, the gap in r²SCAN is typically 0 to 15% below the measured edge of absorption, by our tests."], "values": {"sites": {"Hf": {"Vzz_1e21_V_per_m2": 5.32, "asymmetry": 0.0, "isotope": "177Hf", "quadrupole_coupling_size_MHz": 434, "highest_NQR_line_MHz": 92.9}, "Ta": {"Vzz_1e21_V_per_m2": -0.45, "asymmetry": 0.0, "isotope": "181Ta", "quadrupole_coupling_size_MHz": 34.4, "highest_NQR_line_MHz": 7.38}, "As": {"Vzz_1e21_V_per_m2": -5.44, "asymmetry": 0.46, "Vzz_axis": "at 36° to its shortest bond (to O)", "isotope": "75As", "quadrupole_coupling_size_MHz": 40.9, "highest_NQR_line_MHz": 21.2}, "O1": {"Vzz_1e21_V_per_m2": 13.4, "asymmetry": 0.05, "isotope": "17O", "quadrupole_coupling_size_MHz": 8.31, "highest_NQR_line_MHz": 2.49}, "O2": {"Vzz_1e21_V_per_m2": 12.7, "asymmetry": 0.04, "isotope": "17O", "quadrupole_coupling_size_MHz": 7.89, "highest_NQR_line_MHz": 2.37}, "O3": {"Vzz_1e21_V_per_m2": 13.6, "asymmetry": 0.1, "isotope": "17O", "quadrupole_coupling_size_MHz": 8.43, "highest_NQR_line_MHz": 2.52}, "O4": {"Vzz_1e21_V_per_m2": 13.3, "asymmetry": 0.04, "isotope": "17O", "quadrupole_coupling_size_MHz": 8.2, "highest_NQR_line_MHz": 2.46}}}, "structure": {"cell": {"a": 9.027, "c": 23.809}, "sites": [["Hf", "6a", 0, 0, 0.0026], ["Ta", "6a", 0, 0, 0.2151], ["As", "18b", 0.0588, 0.3837, 0.2764], ["O", "18b", 0.0431, 0.2002, 0.5542], ["O", "18b", 0.0507, 0.196, 0.2624], ["O", "18b", 0.152, 0.469, 0.6232], ["O", "18b", 0.1899, 0.4666, 0.3326]], "relaxed_in": "r²SCAN", "starting_structure": "a guess, made by putting other elements into another crystal's structure, and relaxing or resizing it with learned potentials"}, "ground_state": {"method": "r²SCAN", "program": "dft", "energy_above_hull_meV_per_atom": 0, "magnetic_order": "none"}, "notes_on_the_results": {"notes": ["By Löwdin's projections, As's p orbital along the axis of Vzz holds 0.64 electrons, and the two across it 0.63 each on average. These counts move charge from anions to cations, so they compare only between sites with like neighbours, and to about 0.03 electron. In our tests an imbalance of under 0.2 electron followed the gradient poorly."]}, "run_times": {"this_property": ["r²SCAN single point with electric field gradients (34 atoms, 4×4×4 k-mesh): 20 s on 16 vCPUs (AMD EPYC).", "r²SCAN single point (34 atoms, 4×4×4 k-mesh): 25 s on 16 vCPUs (AMD EPYC).", "Together these used 12 vCPU-minutes."]}}